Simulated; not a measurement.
{"material": "CaSi on c-BN(110)", "family": "contacts to nitride semiconductors", "design": {"semiconductor": "c-BN", "face": "(110)", "contact": "CaSi"}, "name": "CaSi on c-BN(110)", "semiconductor": "c-BN", "semiconductor_face": "(110)", "contact": "CaSi", "contact_structure": "CrB type", "contact_space_group": "Cmcm", "spin": "none, so any magnetic order is left out", "terminating_element": null, "segregated_element": null, "method": "Periodic cells of alternating semiconductor and contact, each with two interfaces and its own orientation of the contact, which takes the strain. The learned potential PET-MAD chose each cell's endings and arrangement. Our DFT code then relaxed all but the semiconductor's middle in r²SCAN (PAW, 480 eV). A barrier joins r²SCAN's Fermi level to the bulk's HSE06 band edges through the electrostatic potential in that middle, with spin–orbit coupling in the valence edge. It and the interface energy are means of the cell's two interfaces. The interface energy is against the bulk semiconductor and the strained contact, whose strain energy is the learned potential's, at the chemical potentials given, which are in the middle of any range that is left free, and against the pure element for any added atoms. That with no reservoir has each cell at the potentials that favour it least, of those that the two crystals allow. A relaxation has settled once its forces are under 0.12 eV/Å and the next step promises under 0.03 eV, or once they are under 0.35 eV/Å and two steps have gained under 0.03 eV.", "check_against_measurements": {"summary": "This method failed its comparison with measurements on such contacts. Against published electron barriers of 13 contacts on GaN and AlN, it was 1.16 eV off (root mean square), though studies of n-type and p-type layers differ by more than that among themselves. Within one study, the difference between two contacts was 1.00 eV off, which is worse than the 0.42 eV of predicting none. AlGaN₂, BN, most compounds and interface energies are unchecked. That comparison came before the search was made to favour stoichiometric faces, and a rerun of most of its cases was still worse than predicting none. The calculated gaps of GaN and AlN are 3.15 and 5.61 eV, against a measured 3.43 (Liu et al., MRS Proceedings) and 6.02 (Physical Review B 82, 075208, 2010). So these values are this method's, and aren't known to be a real contact's.", "properties": {}}, "notes": ["every interface is clean and at 0 K; the search lets the outer 3 to 4 Å of each crystal mix, which for a reactive metal can take up most or all of the contact, as that may be only 11 Å thick", "the search is short and can miss the lowest arrangement, and the barriers have no image lowering or band bending", "the k-mesh is shifted to leave out the zone's centre, so states at a band's very edge aren't sampled; a negative barrier means that the Fermi level lies in the band, and its size is rough", "VASP supplied the band edges' small steps from the k-mesh to the true extrema, and the spin–orbit shift", "in choosing the cells, any more or less N than a stoichiometric face has was priced at whichever end of the semiconductor's range of chemical potentials favours it least"], "electron_barrier_eV": 1.78, "hole_barrier_eV": 4.0, "hse06_band_gap_eV": 5.78, "interface_energy_J_per_m2": 3.04, "interface_energy_with_no_reservoir_J_per_m2": 3.22, "values_are": "means over the cells", "cells_without_a_result": 0, "barrier_standard_error_eV": 0.33, "barrier_standard_error_is": "from these cells' scatter", "chemical_potentials_against_the_elements_eV": {"B": -1.32, "N": -1.32, "Ca": -0.61, "Si": -0.61}, "cells": [{"contact_face": "(021)", "contact_strains_percent": [-2.7, -5.4], "area_angstrom2": 55.4, "formula": "B96Ca20N96Si16", "electron_barrier_eV": 2.11, "hole_barrier_eV": 3.67, "interface_energy_J_per_m2": 2.99, "k_mesh": [6, 2, 1], "largest_force_eV_per_angstrom": 0.226, "relaxation_settled": true, "thickest_mixed_layer_angstrom": 0.0, "contact_atoms": 36, "contact_atoms_over_3.6_angstrom_from_the_semiconductors": 28, "structure_from_the_learned_potential": {"lattice_angstrom": [[2.555, 3.613, 0.0], [-10.22, 7.227, 0.0], [-0.552, -1.51, 36.754]], "species": ["Ca", "Ca", "Si", "Si", "Si", "Si", "Ca", "Ca", "Ca", "Ca", "N", "N", "N", "N", "N", "N", "B", "B", "B", "B", "B", "B", "N", "N", "N", "N", "N", "B", "B", "N", "B", "B", "B", "B", "N", "N", "N", "N", "N", "N", "B", "B", "B", "B", "B", "B", "N", "N", "N", "N", "N", "B", "B", "B", "B", "N", "B", "B", "N", "N", "N", "N", "B", "N", "N", "B", "B", "B", "B", "B", "N", "N", "N", "N", "N", "N", "B", "B", "B", "B", "B", "B", "N", "N", "N", "N", "N", "N", "B", "B", "B", "B", "B", "B", "N", "N", "N", "N", "N", "N", "B", "B", "B", "B", "B", "B", "N", "N", "N", "N", "N", "N", "B", "B", "B", "B", "B", "B", "N", "N", "N", "N", "N", "N", "B", "B", "B", "B", "B", "B", "N", "N", "N", "N", "N", "N", "B", "B", "B", "B", "B", "B", "B", "B", "B", "B", "N", "B", "B", "N", "N", "N", "N", "N", "B", "B", "B", "B", "N", "B", "B", "N", "N", "N", "N", "N", "B", "B", "B", "B", "B", "B", "N", "N", "N", "N", "N", "N", "B", "B", "B", "B", "B", "B", "N", "N", "N", "N", "N", "N", "B", "B", "B", "B", "B", "B", "N", "N", "N", "N", "N", "N", "Ca", "Ca", "Ca", "Ca", "Si", "Si", "Si", "Si", "Ca", "Ca", "Ca", "Ca", "Si", "Si", "Si", "Si", "Ca", "Ca", "Ca", "Ca", "Si", "Si", "Si", "Si", "Ca", "Ca"], "cartesian_positions_angstrom": [[-3.431, 7.185, -15.122], [0.373, 1.717, -15.054], [-3.3, 4.421, -13.944], [-7.226, 9.777, -13.854], [-1.466, 3.075, -13.18], [-5.35, 8.48, -13.123], [-5.234, 5.827, -12.085], [-1.492, 5.985, -11.936], [1.013, 3.762, -11.826], [-8.018, 7.517, -11.791], [-7.671, 9.823, -9.668], [0.002, 2.614, -9.634], [-5.111, 6.178, -9.632], [-7.664, 6.224, -9.617], [-2.551, 6.186, -9.616], [-2.582, 2.568, -9.608], [-6.389, 9.164, -9.371], [1.27, 1.944, -9.353], [-1.282, 1.956, -9.361], [-3.828, 5.526, -9.342], [-6.395, 5.543, -9.331], [-1.281, 5.533, -9.278], [-8.938, 8.078, -8.349], [-6.38, 8.07, -8.357], [-3.835, 8.055, -8.345], [1.286, 4.462, -8.357], [-3.832, 4.445, -8.337], [-5.108, 7.189, -8.308], [-2.552, 7.191, -8.3], [-1.282, 4.427, -8.316], [-7.662, 7.195, -8.302], [-7.659, 10.822, -8.296], [0.009, 3.583, -8.291], [-2.565, 3.562, -8.293], [-5.11, 6.293, -7.038], [-7.66, 9.912, -7.041], [-7.662, 6.302, -7.03], [-2.555, 6.295, -7.033], [0.009, 2.685, -7.036], [-2.553, 2.677, -7.026], [-6.383, 9.017, -6.989], [-3.83, 5.401, -6.982], [-8.939, 9.023, -6.985], [-6.387, 5.408, -6.981], [-1.271, 1.793, -6.983], [-1.275, 5.399, -6.967], [-6.382, 8.109, -5.754], [-8.942, 8.118, -5.756], [1.281, 4.498, -5.751], [-6.385, 4.495, -5.755], [-3.832, 4.494, -5.75], [-7.665, 7.221, -5.727], [-5.107, 7.211, -5.73], [0.005, -0.006, -5.73], [-5.106, 3.598, -5.726], [-1.276, 4.494, -5.74], [0.004, 3.599, -5.729], [-2.552, 3.597, -5.726], [-5.109, 6.312, -4.474], [-7.662, 9.928, -4.48], [-7.668, 6.318, -4.475], [-2.554, 6.316, -4.472], [-6.385, 9.025, -4.455], [0.003, 2.705, -4.474], [-2.554, 2.708, -4.471], [1.278, 1.802, -4.453], [-1.276, 1.806, -4.454], [-6.39, 5.417, -4.454], [-3.829, 5.414, -4.454], [-1.273, 5.419, -4.451], [-6.387, 8.13, -3.194], [-3.832, 4.517, -3.194], [-6.387, 4.517, -3.194], [-1.278, 4.517, -3.194], [-8.942, 8.13, -3.194], [-1.278, 0.903, -3.194], [-7.665, 7.227, -3.194], [-5.11, 3.613, -3.194], [-5.11, 7.227, -3.194], [-2.555, 3.613, -3.194], [-10.22, 7.227, -3.194], [0.0, 3.613, -3.194], [-7.665, 6.323, -1.916], [-2.555, 6.323, -1.916], [-5.11, 6.323, -1.916], [-2.555, 2.71, -1.916], [-7.665, 9.936, -1.916], [0.0, 2.71, -1.916], [-6.387, 9.033, -1.916], [-3.832, 5.42, -1.916], [-6.387, 5.42, -1.916], [-1.278, 5.42, -1.916], [1.278, 1.807, -1.916], [-1.278, 1.807, -1.916], [-6.387, 8.13, -0.639], [-3.832, 4.517, -0.639], [-6.387, 4.517, -0.639], [-1.278, 4.517, -0.639], [-8.942, 8.13, -0.639], [-1.278, 0.903, -0.639], [-7.665, 7.227, -0.639], [-5.11, 3.613, -0.639], [-5.11, 7.227, -0.639], [-2.555, 3.613, -0.639], [0.0, 0.0, -0.639], [0.0, 3.613, -0.639], [-7.665, 6.323, 0.639], [-2.555, 6.323, 0.639], [-5.11, 6.323, 0.639], [-2.555, 2.71, 0.639], [-7.665, 9.936, 0.639], [0.0, 2.71, 0.639], [-6.387, 9.033, 0.639], [-3.832, 5.42, 0.639], [-6.387, 5.42, 0.639], [-1.278, 5.42, 0.639], [-8.942, 9.033, 0.639], [-1.278, 1.807, 0.639], [-6.387, 8.13, 1.916], [-3.832, 4.517, 1.916], [-6.387, 4.517, 1.916], [-1.278, 4.517, 1.916], [-8.942, 8.13, 1.916], [-1.278, 0.903, 1.916], [-7.665, 7.227, 1.916], [-5.11, 3.613, 1.916], [-5.11, 7.227, 1.916], [-2.555, 3.613, 1.916], [-10.22, 7.227, 1.916], [0.0, 3.613, 1.916], [-7.665, 6.323, 3.194], [-2.555, 6.323, 3.194], [-5.11, 6.323, 3.194], [-2.555, 2.71, 3.194], [-7.665, 9.936, 3.194], [0.0, 2.71, 3.194], [-6.387, 9.033, 3.194], [-3.832, 5.42, 3.194], [-6.387, 5.42, 3.194], [-1.278, 5.42, 3.194], [1.278, 1.807, 3.194], [-1.278, 1.807, 3.194], [0.001, 3.608, 4.457], [-7.663, 7.228, 4.447], [-2.56, 3.617, 4.45], [-5.114, 3.617, 4.447], [-3.838, 4.514, 4.469], [-5.11, 7.224, 4.453], [0.0, -0.006, 4.458], [-1.277, 4.511, 4.474], [-6.393, 4.514, 4.473], [-6.387, 8.125, 4.478], [-8.944, 8.121, 4.473], [-1.276, 0.897, 4.479], [-6.393, 5.41, 5.728], [-3.832, 5.406, 5.721], [-1.277, 5.411, 5.724], [1.28, 1.791, 5.729], [-2.558, 6.309, 5.74], [-6.385, 9.026, 5.73], [-1.281, 1.803, 5.729], [0.003, 2.687, 5.756], [-2.557, 2.696, 5.743], [-5.114, 6.302, 5.746], [-7.668, 6.314, 5.747], [-7.666, 9.915, 5.756], [-2.558, 7.216, 6.967], [0.002, 3.604, 6.979], [-2.556, 3.605, 6.975], [-5.112, 7.211, 6.977], [-7.666, 7.223, 6.979], [0.001, -0.005, 6.982], [-3.836, 4.49, 7.021], [-8.944, 8.111, 7.036], [-3.838, 8.102, 7.028], [-1.272, 4.492, 7.026], [-6.388, 8.107, 7.031], [-1.278, 0.883, 7.036], [-1.279, 5.401, 8.279], [-3.84, 5.376, 8.289], [1.283, 1.784, 8.298], [-1.271, 1.794, 8.291], [-6.398, 5.389, 8.293], [-6.388, 9.008, 8.299], [-5.115, 6.244, 8.325], [-2.568, 6.248, 8.313], [-2.548, 2.655, 8.347], [0.007, 2.656, 8.345], [-7.674, 6.262, 8.347], [-7.662, 9.888, 8.35], [-5.106, 3.73, 9.29], [-5.108, 7.335, 9.32], [-7.674, 7.358, 9.326], [-2.555, 3.771, 9.342], [-0.002, 3.752, 9.345], [0.009, 0.142, 9.361], [-3.849, 4.383, 9.598], [-6.388, 7.999, 9.606], [-8.936, 8.046, 9.621], [-1.269, 4.427, 9.62], [-3.83, 7.991, 9.612], [1.279, 4.405, 9.66], [-0.288, 5.555, 11.768], [0.886, 2.038, 11.869], [-6.572, 7.572, 12.018], [-5.388, 4.137, 12.004], [-9.266, 6.655, 13.135], [-2.844, 4.867, 13.171], [-1.007, 3.496, 13.845], [-7.378, 5.364, 13.942], [-0.921, 0.74, 15.07], [-4.724, 6.192, 15.121], [-7.544, 8.164, 15.213], [-3.689, 2.733, 15.152], [-1.037, 3.548, 16.318], [-7.443, 5.389, 16.389], [0.79, 2.252, 17.173], [-5.592, 4.087, 17.171], [-2.961, 4.933, 18.318], [-9.37, 6.726, 18.362], [-5.767, 6.914, 18.438], [-1.933, 1.475, 18.404], [0.686, 2.323, 19.593], [-5.69, 4.155, 19.585], [-7.704, 8.248, 20.434], [-3.842, 2.856, 20.364], [-1.178, 3.679, 21.563], [-7.617, 5.478, 21.593]]}, "structure_relaxed_in_r2scan": {"lattice_angstrom": [[2.555, 3.613, 0.0], [-10.22, 7.227, 0.0], [-0.665, -1.603, 36.699]], "species": ["Ca", "Ca", "Si", "Si", "Si", "Si", "Ca", "Ca", "Ca", "Ca", "N", "N", "N", "N", "N", "N", "B", "B", "B", "B", "B", "B", "N", "N", "N", "N", "N", "B", "B", "N", "B", "B", "B", "B", "N", "N", "N", "N", "N", "N", "B", "B", "B", "B", "B", "B", "N", "N", "N", "N", "N", "B", "B", "B", "B", "N", "B", "B", "N", "N", "N", "N", "B", "N", "N", "B", "B", "B", "B", "B", "N", "N", "N", "N", "N", "N", "B", "B", "B", "B", "B", "B", "N", "N", "N", "N", "N", "N", "B", "B", "B", "B", "B", "B", "N", "N", "N", "N", "N", "N", "B", "B", "B", "B", "B", "B", "N", "N", "N", "N", "N", "N", "B", "B", "B", "B", "B", "B", "N", "N", "N", "N", "N", "N", "B", "B", "B", "B", "B", "B", "N", "N", "N", "N", "N", "N", "B", "B", "B", "B", "B", "B", "B", "B", "B", "B", "N", "B", "B", "N", "N", "N", "N", "N", "B", "B", "B", "B", "N", "B", "B", "N", "N", "N", "N", "N", "B", "B", "B", "B", "B", "B", "N", "N", "N", "N", "N", "N", "B", "B", "B", "B", "B", "B", "N", "N", "N", "N", "N", "N", "B", "B", "B", "B", "B", "B", "N", "N", "N", "N", "N", "N", "Ca", "Ca", "Ca", "Ca", "Si", "Si", "Si", "Si", "Ca", "Ca", "Ca", "Ca", "Si", "Si", "Si", "Si", "Ca", "Ca", "Ca", "Ca", "Si", "Si", "Si", "Si", "Ca", "Ca"], "cartesian_positions_angstrom": [[-3.184, 7.332, -15.088], [0.6, 1.864, -14.959], [-3.057, 4.578, -13.898], [-6.963, 9.891, -13.837], [-1.234, 3.288, -13.101], [-5.101, 8.593, -13.126], [-4.991, 5.951, -12.016], [-1.309, 6.214, -11.793], [1.318, 3.731, -11.599], [-7.816, 7.63, -11.676], [-7.662, 9.888, -9.637], [-0.03, 2.728, -9.567], [-5.132, 6.27, -9.604], [-7.657, 6.312, -9.57], [-2.53, 6.255, -9.59], [-2.582, 2.648, -9.562], [-6.394, 9.257, -9.364], [1.235, 1.857, -9.629], [-1.278, 2.054, -9.32], [-3.826, 5.494, -9.53], [-6.397, 5.613, -9.341], [-1.287, 5.599, -9.254], [-8.953, 8.13, -8.328], [-6.388, 8.143, -8.334], [-3.837, 8.112, -8.34], [1.283, 4.512, -8.335], [-3.838, 4.511, -8.322], [-5.118, 7.235, -8.359], [-2.546, 7.228, -8.348], [-1.293, 4.502, -8.272], [-7.68, 7.272, -8.326], [-7.651, 10.843, -8.361], [0.0, 3.622, -8.327], [-2.579, 3.632, -8.309], [-5.118, 6.327, -7.041], [-7.668, 9.941, -7.037], [-7.669, 6.336, -7.022], [-2.567, 6.329, -7.023], [0.002, 2.722, -7.014], [-2.561, 2.711, -7.007], [-6.392, 9.05, -7.013], [-3.842, 5.423, -7.032], [-8.946, 9.038, -7.049], [-6.396, 5.434, -7.009], [-1.27, 1.821, -7.006], [-1.29, 5.43, -6.982], [-6.387, 8.134, -5.752], [-8.943, 8.135, -5.756], [1.28, 4.521, -5.751], [-6.392, 4.522, -5.751], [-3.84, 4.52, -5.748], [-7.67, 7.234, -5.749], [-5.112, 7.227, -5.757], [0.003, 0.001, -5.757], [-5.117, 3.616, -5.75], [-1.283, 4.519, -5.736], [0.003, 3.615, -5.742], [-2.562, 3.616, -5.739], [-5.108, 6.326, -4.474], [-7.663, 9.936, -4.475], [-7.663, 6.326, -4.471], [-2.557, 6.326, -4.47], [-6.385, 9.035, -4.47], [0.001, 2.709, -4.468], [-2.558, 2.711, -4.466], [1.279, 1.805, -4.473], [-1.277, 1.808, -4.467], [-6.387, 5.425, -4.467], [-3.833, 5.421, -4.47], [-1.28, 5.42, -4.462], [-6.387, 8.13, -3.194], [-3.832, 4.517, -3.194], [-6.387, 4.517, -3.194], [-1.278, 4.517, -3.194], [-8.942, 8.13, -3.194], [-1.278, 0.903, -3.194], [-7.665, 7.227, -3.194], [-5.11, 3.613, -3.194], [-5.11, 7.227, -3.194], [-2.555, 3.613, -3.194], [-10.22, 7.227, -3.194], [0.0, 3.613, -3.194], [-7.665, 6.323, -1.916], [-2.555, 6.323, -1.916], [-5.11, 6.323, -1.916], [-2.555, 2.71, -1.916], [-7.665, 9.936, -1.916], [0.0, 2.71, -1.916], [-6.387, 9.033, -1.916], [-3.832, 5.42, -1.916], [-6.387, 5.42, -1.916], [-1.278, 5.42, -1.916], [1.278, 1.807, -1.916], [-1.278, 1.807, -1.916], [-6.387, 8.13, -0.639], [-3.832, 4.517, -0.639], [-6.387, 4.517, -0.639], [-1.278, 4.517, -0.639], [-8.942, 8.13, -0.639], [-1.278, 0.903, -0.639], [-7.665, 7.227, -0.639], [-5.11, 3.613, -0.639], [-5.11, 7.227, -0.639], [-2.555, 3.613, -0.639], [0.0, 0.0, -0.639], [0.0, 3.613, -0.639], [-7.665, 6.323, 0.639], [-2.555, 6.323, 0.639], [-5.11, 6.323, 0.639], [-2.555, 2.71, 0.639], [-7.665, 9.936, 0.639], [0.0, 2.71, 0.639], [-6.387, 9.033, 0.639], [-3.832, 5.42, 0.639], [-6.387, 5.42, 0.639], [-1.278, 5.42, 0.639], [-8.942, 9.033, 0.639], [-1.278, 1.807, 0.639], [-6.387, 8.13, 1.916], [-3.832, 4.517, 1.916], [-6.387, 4.517, 1.916], [-1.278, 4.517, 1.916], [-8.942, 8.13, 1.916], [-1.278, 0.903, 1.916], [-7.665, 7.227, 1.916], [-5.11, 3.613, 1.916], [-5.11, 7.227, 1.916], [-2.555, 3.613, 1.916], [-10.22, 7.227, 1.916], [0.0, 3.613, 1.916], [-7.665, 6.323, 3.194], [-2.555, 6.323, 3.194], [-5.11, 6.323, 3.194], [-2.555, 2.71, 3.194], [-7.665, 9.936, 3.194], [0.0, 2.71, 3.194], [-6.387, 9.033, 3.194], [-3.832, 5.42, 3.194], [-6.387, 5.42, 3.194], [-1.278, 5.42, 3.194], [1.278, 1.807, 3.194], [-1.278, 1.807, 3.194], [0.003, 3.614, 4.472], [-7.664, 7.232, 4.467], [-2.556, 3.618, 4.464], [-5.112, 3.613, 4.462], [-3.836, 4.519, 4.466], [-5.11, 7.227, 4.472], [0.003, 0.002, 4.47], [-1.276, 4.517, 4.469], [-6.388, 4.518, 4.468], [-6.386, 8.133, 4.474], [-8.941, 8.135, 4.472], [-1.274, 0.904, 4.476], [-6.393, 5.418, 5.752], [-3.839, 5.422, 5.741], [-1.273, 5.421, 5.744], [1.276, 1.814, 5.75], [-2.557, 6.322, 5.732], [-6.386, 9.03, 5.759], [-1.276, 1.808, 5.758], [-0.0, 2.713, 5.753], [-2.552, 2.716, 5.747], [-5.117, 6.323, 5.748], [-7.668, 6.327, 5.748], [-7.661, 9.939, 5.752], [-2.566, 7.233, 6.98], [-0.0, 3.617, 7.042], [-2.549, 3.63, 7.001], [-5.114, 7.226, 7.036], [-7.668, 7.235, 7.006], [-0.001, 0.013, 7.015], [-3.839, 4.516, 7.008], [-8.944, 8.14, 7.022], [-3.84, 8.132, 7.022], [-1.272, 4.524, 7.015], [-6.393, 8.13, 7.039], [-1.277, 0.906, 7.038], [-1.275, 5.43, 8.322], [-3.856, 5.443, 8.314], [1.263, 1.843, 8.329], [-1.263, 1.809, 8.358], [-6.369, 5.42, 8.349], [-6.392, 9.033, 8.359], [-5.111, 6.322, 8.323], [-2.564, 6.307, 8.274], [-2.546, 2.704, 8.331], [-0.007, 2.708, 8.326], [-7.668, 6.3, 8.333], [-7.667, 9.941, 8.332], [-5.114, 3.798, 9.255], [-5.095, 7.288, 9.572], [-7.67, 7.416, 9.325], [-2.557, 3.854, 9.32], [-0.032, 3.671, 9.594], [-0.004, 0.207, 9.367], [-3.853, 4.451, 9.558], [-6.412, 8.075, 9.594], [-8.934, 8.106, 9.579], [-1.304, 4.529, 9.563], [-3.801, 8.068, 9.582], [1.284, 4.464, 9.64], [-0.138, 5.5, 11.6], [0.953, 2.132, 11.738], [-6.462, 7.673, 11.95], [-5.374, 4.312, 11.83], [-9.171, 6.752, 13.134], [-2.745, 4.937, 13.1], [-0.936, 3.567, 13.796], [-7.316, 5.479, 13.952], [-0.834, 0.822, 15.036], [-4.632, 6.278, 15.028], [-7.473, 8.267, 15.178], [-3.614, 2.812, 15.064], [-0.95, 3.626, 16.28], [-7.346, 5.474, 16.374], [0.871, 2.336, 17.159], [-5.501, 4.167, 17.127], [-2.849, 5.001, 18.274], [-9.272, 6.798, 18.346], [-5.656, 6.981, 18.411], [-1.829, 1.544, 18.38], [0.802, 2.38, 19.59], [-5.56, 4.212, 19.545], [-7.595, 8.304, 20.424], [-3.712, 2.923, 20.346], [-1.031, 3.75, 21.588], [-7.479, 5.506, 21.581]]}}, {"contact_face": "(010)", "contact_strains_percent": [7.0, -2.7], "area_angstrom2": 55.4, "formula": "B96Ca18N96Si18", "electron_barrier_eV": 1.46, "hole_barrier_eV": 4.32, "interface_energy_J_per_m2": 3.09, "k_mesh": [6, 2, 1], "largest_force_eV_per_angstrom": 0.191, "relaxation_settled": true, "thickest_mixed_layer_angstrom": 0.0, "contact_atoms": 36, "contact_atoms_over_3.6_angstrom_from_the_semiconductors": 26, "structure_from_the_learned_potential": {"lattice_angstrom": [[2.555, 3.613, 0.0], [-10.22, 7.227, 0.0], [3.792, -1.855, 37.925]], "species": ["Ca", "Ca", "Ca", "Si", "Si", "Si", "Si", "Si", "Si", "Ca", "Ca", "Ca", "N", "N", "N", "N", "N", "N", "B", "B", "B", "B", "B", "B", "N", "N", "N", "N", "N", "N", "B", "B", "B", "B", "B", "B", "N", "N", "N", "N", "N", "N", "B", "B", "B", "B", "B", "B", "N", "N", "N", "B", "B", "B", "N", "N", "N", "B", "B", "B", "N", "N", "N", "N", "N", "N", "B", "B", "B", "B", "B", "B", "N", "N", "N", "N", "N", "N", "B", "B", "B", "B", "B", "B", "N", "N", "N", "N", "N", "N", "B", "B", "B", "B", "B", "B", "N", "N", "N", "N", "N", "N", "B", "B", "B", "B", "B", "B", "N", "N", "N", "N", "N", "N", "B", "B", "B", "B", "B", "B", "N", "N", "N", "N", "N", "N", "B", "B", "B", "B", "B", "B", "N", "N", "N", "N", "N", "N", "B", "B", "B", "B", "B", "B", "B", "B", "B", "N", "B", "N", "B", "B", "N", "N", "N", "N", "B", "B", "N", "B", "B", "N", "B", "B", "N", "N", "N", "N", "B", "B", "B", "B", "B", "B", "N", "N", "N", "N", "N", "N", "B", "B", "B", "B", "B", "N", "B", "N", "N", "N", "N", "N", "B", "B", "B", "B", "B", "B", "N", "N", "N", "N", "N", "N", "Ca", "Ca", "Ca", "Si", "Si", "Si", "Si", "Si", "Si", "Ca", "Ca", "Ca", "Ca", "Ca", "Ca", "Si", "Si", "Si", "Si", "Si", "Si", "Ca", "Ca", "Ca"], "cartesian_positions_angstrom": [[-5.423, 7.924, -15.086], [1.363, 3.118, -15.074], [-2.022, 5.51, -15.022], [-8.408, 7.342, -14.407], [-5.003, 4.913, -14.379], [-1.625, 2.502, -14.317], [-6.702, 6.116, -13.001], [0.117, 1.291, -12.965], [-3.336, 3.718, -12.907], [-7.129, 9.238, -12.091], [-3.753, 6.715, -11.929], [-0.292, 4.145, -11.901], [-7.665, 9.819, -9.626], [-2.582, 6.224, -9.612], [-0.012, 2.641, -9.617], [-5.106, 6.223, -9.613], [-2.563, 2.601, -9.617], [-7.678, 6.235, -9.576], [1.265, 1.954, -9.358], [-6.397, 5.581, -9.338], [-1.292, 5.586, -9.329], [-1.286, 1.966, -9.332], [-3.845, 5.55, -9.313], [-6.382, 9.183, -9.297], [-8.956, 8.088, -8.344], [1.278, 4.469, -8.334], [-3.838, 8.088, -8.33], [-3.84, 4.455, -8.326], [-1.286, 4.471, -8.334], [-6.389, 8.075, -8.317], [-7.674, 7.205, -8.297], [2.551, 3.595, -8.311], [-2.569, 7.206, -8.294], [-2.559, 3.587, -8.31], [-0.006, 3.592, -8.301], [-5.11, 7.207, -8.305], [-2.562, 6.302, -7.02], [-7.666, 9.917, -7.033], [-0.001, 2.694, -7.021], [-7.671, 6.307, -7.012], [-2.562, 2.688, -7.033], [-5.115, 6.308, -7.028], [1.276, 1.799, -6.984], [-6.393, 5.416, -6.979], [-1.28, 1.801, -6.982], [-6.388, 9.024, -6.972], [-1.285, 5.411, -6.985], [-3.839, 5.411, -6.971], [-6.393, 8.115, -5.743], [-1.279, 0.892, -5.747], [-6.387, 4.507, -5.744], [-5.114, 3.605, -5.724], [-7.668, 7.22, -5.722], [-0.001, -0.005, -5.732], [-8.944, 8.115, -5.751], [-1.281, 4.503, -5.753], [-3.839, 4.501, -5.743], [-0.002, 3.61, -5.728], [-2.558, 3.608, -5.736], [-5.11, 7.223, -5.728], [-2.559, 6.316, -4.471], [-7.666, 6.321, -4.468], [-2.561, 2.709, -4.478], [0.002, 2.712, -4.472], [-7.672, 9.931, -4.475], [-5.113, 6.319, -4.473], [-1.276, 1.812, -4.455], [-6.387, 9.035, -4.454], [1.272, 1.803, -4.458], [-6.391, 5.421, -4.451], [-1.28, 5.416, -4.458], [-3.836, 5.417, -4.452], [-6.387, 8.13, -3.194], [-3.832, 4.517, -3.194], [-6.387, 4.517, -3.194], [-1.278, 4.517, -3.194], [-8.942, 8.13, -3.194], [-1.278, 0.903, -3.194], [-7.665, 7.227, -3.194], [-5.11, 3.613, -3.194], [-5.11, 7.227, -3.194], [-2.555, 3.613, -3.194], [-10.22, 7.227, -3.194], [0.0, 3.613, -3.194], [-7.665, 6.323, -1.916], [-2.555, 6.323, -1.916], [-5.11, 6.323, -1.916], [-2.555, 2.71, -1.916], [-7.665, 9.936, -1.916], [0.0, 2.71, -1.916], [-6.387, 9.033, -1.916], [-3.832, 5.42, -1.916], [-6.387, 5.42, -1.916], [-1.278, 5.42, -1.916], [1.278, 1.807, -1.916], [-1.278, 1.807, -1.916], [-6.387, 8.13, -0.639], [-3.832, 4.517, -0.639], [-6.387, 4.517, -0.639], [-1.278, 4.517, -0.639], [-8.942, 8.13, -0.639], [-1.278, 0.903, -0.639], [-7.665, 7.227, -0.639], [-5.11, 3.613, -0.639], [-5.11, 7.227, -0.639], [-2.555, 3.613, -0.639], [0.0, 0.0, -0.639], [0.0, 3.613, -0.639], [-7.665, 6.323, 0.639], [-2.555, 6.323, 0.639], [-5.11, 6.323, 0.639], [-2.555, 2.71, 0.639], [-7.665, 9.936, 0.639], [0.0, 2.71, 0.639], [-6.387, 9.033, 0.639], [-3.832, 5.42, 0.639], [-6.387, 5.42, 0.639], [-1.278, 5.42, 0.639], [-8.942, 9.033, 0.639], [-1.278, 1.807, 0.639], [-6.387, 8.13, 1.916], [-3.832, 4.517, 1.916], [-6.387, 4.517, 1.916], [-1.278, 4.517, 1.916], [-8.942, 8.13, 1.916], [-1.278, 0.903, 1.916], [-7.665, 7.227, 1.916], [-5.11, 3.613, 1.916], [-5.11, 7.227, 1.916], [-2.555, 3.613, 1.916], [-10.22, 7.227, 1.916], [0.0, 3.613, 1.916], [-7.665, 6.323, 3.194], [-2.555, 6.323, 3.194], [-5.11, 6.323, 3.194], [-2.555, 2.71, 3.194], [-7.665, 9.936, 3.194], [0.0, 2.71, 3.194], [-6.387, 9.033, 3.194], [-3.832, 5.42, 3.194], [-6.387, 5.42, 3.194], [-1.278, 5.42, 3.194], [1.278, 1.807, 3.194], [-1.278, 1.807, 3.194], [-2.558, 3.611, 4.454], [-5.111, 7.226, 4.456], [0.001, 0.002, 4.453], [-6.39, 4.513, 4.469], [-7.661, 7.228, 4.459], [-1.282, 4.51, 4.472], [-0.002, 3.611, 4.459], [-5.112, 3.614, 4.454], [-8.942, 8.13, 4.473], [-3.833, 4.512, 4.472], [-6.385, 8.134, 4.475], [-1.281, 0.901, 4.475], [-6.381, 9.033, 5.734], [-6.389, 5.412, 5.726], [-7.663, 9.928, 5.745], [1.28, 1.803, 5.732], [-1.28, 1.804, 5.735], [-5.109, 6.306, 5.744], [-3.833, 5.408, 5.73], [-1.28, 5.412, 5.73], [-2.56, 2.699, 5.746], [-7.661, 6.316, 5.754], [-2.559, 6.31, 5.745], [-0.001, 2.698, 5.752], [0.004, 0.0, 6.975], [-5.109, 7.216, 6.972], [-7.66, 7.223, 6.986], [-2.556, 3.606, 6.979], [-5.113, 3.601, 6.982], [-0.005, 3.608, 6.986], [-6.383, 8.112, 7.026], [-8.936, 8.116, 7.024], [-6.388, 4.496, 7.024], [-1.283, 0.886, 7.037], [-3.836, 4.492, 7.027], [-1.282, 4.498, 7.023], [-6.376, 9.018, 8.301], [-6.394, 5.402, 8.299], [-1.281, 5.403, 8.298], [-3.83, 5.388, 8.308], [1.276, 1.796, 8.308], [-7.654, 9.892, 8.326], [-1.282, 1.792, 8.319], [-5.108, 6.26, 8.329], [-7.66, 6.284, 8.335], [-2.556, 2.666, 8.332], [-2.562, 6.277, 8.333], [-0.012, 2.67, 8.341], [-5.103, 7.356, 9.314], [0.02, 0.155, 9.314], [-2.555, 3.764, 9.338], [-5.113, 3.775, 9.331], [-7.661, 7.388, 9.342], [-0.01, 3.768, 9.348], [-8.937, 8.047, 9.58], [-6.368, 8.028, 9.608], [-3.843, 8.033, 9.616], [-3.829, 4.405, 9.612], [-1.288, 4.452, 9.612], [1.283, 4.392, 9.628], [-1.599, 5.892, 11.916], [-5.05, 8.484, 11.942], [1.776, 3.758, 12.104], [-4.638, 5.478, 12.922], [-1.193, 3.044, 12.976], [-8.01, 7.872, 13.008], [-2.93, 4.254, 14.324], [-6.305, 6.671, 14.382], [0.507, 1.866, 14.411], [-3.326, 7.269, 15.035], [0.056, 4.874, 15.084], [-6.729, 9.681, 15.094], [-2.918, 4.258, 17.488], [-6.318, 6.665, 17.501], [0.494, 1.848, 17.516], [-3.338, 7.269, 18.234], [-6.746, 9.68, 18.256], [0.065, 4.863, 18.246], [-1.635, 6.064, 19.67], [-5.044, 8.474, 19.681], [1.774, 3.652, 19.695], [-4.615, 5.464, 20.416], [-8.027, 7.873, 20.444], [-1.207, 3.053, 20.43]]}, "structure_relaxed_in_r2scan": {"lattice_angstrom": [[2.555, 3.613, 0.0], [-10.22, 7.227, 0.0], [3.79, -1.834, 37.821]], "species": ["Ca", "Ca", "Ca", "Si", "Si", "Si", "Si", "Si", "Si", "Ca", "Ca", "Ca", "N", "N", "N", "N", "N", "N", "B", "B", "B", "B", "B", "B", "N", "N", "N", "N", "N", "N", "B", "B", "B", "B", "B", "B", "N", "N", "N", "N", "N", "N", "B", "B", "B", "B", "B", "B", "N", "N", "N", "B", "B", "B", "N", "N", "N", "B", "B", "B", "N", "N", "N", "N", "N", "N", "B", "B", "B", "B", "B", "B", "N", "N", "N", "N", "N", "N", "B", "B", "B", "B", "B", "B", "N", "N", "N", "N", "N", "N", "B", "B", "B", "B", "B", "B", "N", "N", "N", "N", "N", "N", "B", "B", "B", "B", "B", "B", "N", "N", "N", "N", "N", "N", "B", "B", "B", "B", "B", "B", "N", "N", "N", "N", "N", "N", "B", "B", "B", "B", "B", "B", "N", "N", "N", "N", "N", "N", "B", "B", "B", "B", "B", "B", "B", "B", "B", "N", "B", "N", "B", "B", "N", "N", "N", "N", "B", "B", "N", "B", "B", "N", "B", "B", "N", "N", "N", "N", "B", "B", "B", "B", "B", "B", "N", "N", "N", "N", "N", "N", "B", "B", "B", "B", "B", "N", "B", "N", "N", "N", "N", "N", "B", "B", "B", "B", "B", "B", "N", "N", "N", "N", "N", "N", "Ca", "Ca", "Ca", "Si", "Si", "Si", "Si", "Si", "Si", "Ca", "Ca", "Ca", "Ca", "Ca", "Ca", "Si", "Si", "Si", "Si", "Si", "Si", "Ca", "Ca", "Ca"], "cartesian_positions_angstrom": [[-5.404, 7.881, -15.071], [1.386, 3.07, -15.061], [-1.996, 5.48, -15.032], [-8.384, 7.269, -14.37], [-4.976, 4.875, -14.382], [-1.595, 2.483, -14.308], [-6.662, 6.06, -12.978], [0.13, 1.245, -12.944], [-3.316, 3.708, -12.922], [-7.14, 9.178, -12.113], [-3.706, 6.692, -11.991], [-0.265, 4.127, -11.981], [-7.654, 9.853, -9.603], [-2.576, 6.265, -9.587], [-0.001, 2.692, -9.596], [-5.095, 6.272, -9.59], [-2.556, 2.63, -9.59], [-7.666, 6.279, -9.568], [1.27, 1.989, -9.386], [-6.389, 5.621, -9.371], [-1.285, 5.603, -9.362], [-1.271, 1.992, -9.368], [-3.836, 5.586, -9.326], [-6.372, 9.217, -9.316], [-8.949, 8.122, -8.331], [1.289, 4.504, -8.328], [-3.83, 8.126, -8.325], [-3.835, 4.488, -8.315], [-1.284, 4.501, -8.321], [-6.381, 8.112, -8.305], [-7.667, 7.236, -8.342], [2.559, 3.613, -8.354], [-2.564, 7.228, -8.34], [-2.554, 3.602, -8.352], [0.002, 3.622, -8.342], [-5.102, 7.234, -8.341], [-2.556, 6.321, -7.019], [-7.667, 9.933, -7.027], [0.0, 2.713, -7.023], [-7.665, 6.327, -7.014], [-2.552, 2.706, -7.022], [-5.106, 6.324, -7.021], [1.273, 1.81, -7.015], [-6.387, 5.43, -7.009], [-1.273, 1.808, -7.014], [-6.386, 9.039, -7.001], [-1.276, 5.421, -7.014], [-3.831, 5.421, -7.004], [-6.387, 8.126, -5.742], [-1.276, 0.901, -5.746], [-6.385, 4.515, -5.746], [-5.109, 3.611, -5.747], [-7.666, 7.226, -5.747], [-0.001, -0.003, -5.752], [-8.944, 8.128, -5.745], [-1.276, 4.514, -5.747], [-3.831, 4.512, -5.745], [0.002, 3.611, -5.75], [-2.552, 3.61, -5.75], [-5.108, 7.225, -5.747], [-2.555, 6.322, -4.468], [-7.666, 6.325, -4.466], [-2.555, 2.71, -4.469], [-0.0, 2.711, -4.469], [-7.663, 9.936, -4.469], [-5.11, 6.323, -4.468], [-1.277, 1.808, -4.469], [-6.387, 9.033, -4.468], [1.277, 1.809, -4.47], [-6.389, 5.422, -4.469], [-1.277, 5.419, -4.47], [-3.833, 5.42, -4.468], [-6.387, 8.13, -3.194], [-3.832, 4.517, -3.194], [-6.387, 4.517, -3.194], [-1.278, 4.517, -3.194], [-8.942, 8.13, -3.194], [-1.278, 0.903, -3.194], [-7.665, 7.227, -3.194], [-5.11, 3.613, -3.194], [-5.11, 7.227, -3.194], [-2.555, 3.613, -3.194], [-10.22, 7.227, -3.194], [0.0, 3.613, -3.194], [-7.665, 6.323, -1.916], [-2.555, 6.323, -1.916], [-5.11, 6.323, -1.916], [-2.555, 2.71, -1.916], [-7.665, 9.936, -1.916], [0.0, 2.71, -1.916], [-6.387, 9.033, -1.916], [-3.832, 5.42, -1.916], [-6.387, 5.42, -1.916], [-1.278, 5.42, -1.916], [1.278, 1.807, -1.916], [-1.278, 1.807, -1.916], [-6.387, 8.13, -0.639], [-3.832, 4.517, -0.639], [-6.387, 4.517, -0.639], [-1.278, 4.517, -0.639], [-8.942, 8.13, -0.639], [-1.278, 0.903, -0.639], [-7.665, 7.227, -0.639], [-5.11, 3.613, -0.639], [-5.11, 7.227, -0.639], [-2.555, 3.613, -0.639], [0.0, 0.0, -0.639], [0.0, 3.613, -0.639], [-7.665, 6.323, 0.639], [-2.555, 6.323, 0.639], [-5.11, 6.323, 0.639], [-2.555, 2.71, 0.639], [-7.665, 9.936, 0.639], [0.0, 2.71, 0.639], [-6.387, 9.033, 0.639], [-3.832, 5.42, 0.639], [-6.387, 5.42, 0.639], [-1.278, 5.42, 0.639], [-8.942, 9.033, 0.639], [-1.278, 1.807, 0.639], [-6.387, 8.13, 1.916], [-3.832, 4.517, 1.916], [-6.387, 4.517, 1.916], [-1.278, 4.517, 1.916], [-8.942, 8.13, 1.916], [-1.278, 0.903, 1.916], [-7.665, 7.227, 1.916], [-5.11, 3.613, 1.916], [-5.11, 7.227, 1.916], [-2.555, 3.613, 1.916], [-10.22, 7.227, 1.916], [0.0, 3.613, 1.916], [-7.665, 6.323, 3.194], [-2.555, 6.323, 3.194], [-5.11, 6.323, 3.194], [-2.555, 2.71, 3.194], [-7.665, 9.936, 3.194], [0.0, 2.71, 3.194], [-6.387, 9.033, 3.194], [-3.832, 5.42, 3.194], [-6.387, 5.42, 3.194], [-1.278, 5.42, 3.194], [1.278, 1.807, 3.194], [-1.278, 1.807, 3.194], [-2.555, 3.613, 4.47], [-5.112, 7.226, 4.468], [0.0, 0.001, 4.468], [-6.389, 4.515, 4.468], [-7.666, 7.229, 4.468], [-1.279, 4.517, 4.469], [-0.0, 3.617, 4.469], [-5.111, 3.612, 4.47], [-8.943, 8.132, 4.466], [-3.834, 4.515, 4.468], [-6.388, 8.131, 4.468], [-1.276, 0.905, 4.47], [-6.388, 9.031, 5.75], [-6.39, 5.416, 5.748], [-7.666, 9.933, 5.74], [1.275, 1.806, 5.747], [-1.278, 1.806, 5.753], [-5.112, 6.318, 5.744], [-3.832, 5.416, 5.748], [-1.275, 5.42, 5.748], [-2.553, 2.71, 5.749], [-7.666, 6.321, 5.744], [-2.556, 6.32, 5.747], [-0.001, 2.71, 5.746], [-0.001, 0.002, 7.003], [-5.112, 7.225, 7.004], [-7.668, 7.233, 7.01], [-2.55, 3.616, 7.017], [-5.109, 3.613, 7.015], [-0.004, 3.616, 7.017], [-6.387, 8.127, 7.021], [-8.946, 8.131, 7.012], [-6.39, 4.51, 7.019], [-1.279, 0.9, 7.027], [-3.83, 4.512, 7.02], [-1.277, 4.521, 7.02], [-6.38, 9.035, 8.342], [-6.398, 5.416, 8.342], [-1.278, 5.424, 8.343], [-3.833, 5.404, 8.352], [1.276, 1.81, 8.342], [-7.658, 9.914, 8.306], [-1.275, 1.803, 8.357], [-5.114, 6.289, 8.314], [-7.664, 6.314, 8.326], [-2.546, 2.692, 8.328], [-2.563, 6.304, 8.32], [-0.006, 2.697, 8.329], [-5.113, 7.386, 9.326], [0.015, 0.18, 9.318], [-2.55, 3.793, 9.368], [-5.119, 3.793, 9.361], [-7.667, 7.422, 9.373], [-0.009, 3.789, 9.385], [-8.942, 8.082, 9.568], [-6.372, 8.071, 9.593], [-3.854, 8.066, 9.588], [-3.834, 4.432, 9.59], [-1.281, 4.492, 9.597], [1.287, 4.426, 9.604], [-1.582, 5.895, 11.989], [-5.022, 8.473, 11.998], [1.759, 3.719, 12.119], [-4.632, 5.481, 12.932], [-1.192, 3.019, 12.952], [-7.979, 7.831, 12.983], [-2.914, 4.257, 14.318], [-6.295, 6.648, 14.39], [0.517, 1.815, 14.375], [-3.314, 7.255, 15.041], [0.067, 4.843, 15.069], [-6.723, 9.655, 15.078], [-2.904, 4.247, 17.454], [-6.303, 6.652, 17.472], [0.512, 1.832, 17.473], [-3.323, 7.254, 18.208], [-6.73, 9.664, 18.219], [0.08, 4.848, 18.211], [-1.62, 6.051, 19.61], [-5.031, 8.462, 19.618], [1.787, 3.641, 19.623], [-4.599, 5.446, 20.357], [-8.014, 7.861, 20.376], [-1.193, 3.039, 20.358]]}}], "notes_on_the_results": {"notes": ["the search could add or remove atoms at the chemical potentials given, as if from a reservoir, and the interface energy includes what that gained; had the two crystals been their only source, with pure elements left over, the same cells would give 3.22 J/m², or less if those elements reacted in turn"]}, "run_times": ["structure search with the learned potential PET-MAD, 2 runs (228 atoms): 1,740 to 1,744 s each on 16 vCPUs (AMD EPYC).", "r²SCAN relaxation in our DFT code, 2 runs (228 atoms): 635 to 1,095 s each on 16 vCPUs (Intel Xeon).", "r²SCAN single point in our DFT code (228 atoms): 427 s on 16 vCPUs (Intel Xeon).", "r²SCAN single point in our DFT code (228 atoms): 147 s on 16 vCPUs (Intel Xeon)."]}